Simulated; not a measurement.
{"formula": "Ti3Ru4Ga", "space_group": "Pmmm", "property": "Bader charges", "method": {"name": "r²SCAN, with Bader's analysis of the density", "program": "our DFT code", "known_error": "In our tests on over 100 crystals, our DFT code's and VASP's mean charges of an element differed by 0.01 e in the median, and by about 0.3 e at most, in perchlorates, where our DFT code's match a calculation with all the electrons."}, "notes": ["Sites are numbered by element in the order of the structure's list, and are given only where an element's atoms differ by 0.05 e or more.", "A Bader charge is not an oxidation state: in a salt it's usually smaller, and in an alloy it also counts how the atoms share the space.", "Our own script averages the atoms' charges, and gives any maximum of the density on a bond between two like atoms of a non-metal or metalloid to those atoms.", "Electrons between the atoms, as in an electride, count as an atom's unless the density has a maximum there."], "values": {"mean_charges_e": {"Ti": 1.46, "Ru": -1.18, "Ga": 0.33}, "charges_of_unlike_sites_e": {"Ru1": -1.34, "Ru2": -0.99, "Ru3": -1.19}, "mean_basin_volumes_Å3": {"Ti": 9.0, "Ru": 18.6, "Ga": 11.9}}, "structure": {"cell": {"a": 3.068, "b": 4.282, "c": 8.616}, "sites": [["Ti", "1a", 0, 0, 0], ["Ti", "2r", 0, 0.5, 0.2573], ["Ru", "1f", 0.5, 0.5, 0], ["Ru", "1h", 0.5, 0.5, 0.5], ["Ru", "2s", 0.5, 0, 0.248], ["Ga", "1c", 0, 0, 0.5]], "relaxed_in": "r²SCAN", "starting_structure": "a calculated one from the Alexandria database"}, "ground_state": {"method": "r²SCAN", "program": "our DFT code", "energy_above_hull_meV_per_atom": 14, "magnetic_order": "none"}, "notes_on_the_results": {"notes": ["The remaining notes are on the crystal's structure and ground state.", "The crystal lies 14 meV per atom above another structure of this formula, one built by analogy with a form of Ti₃Co₄Ga, in space group R-3m."]}, "run_times": {"this_property": ["Our DFT code, r²SCAN single point with Bader charges (8 atoms, 704 k-points): 34 s on 4 vCPUs (AMD EPYC)."]}}